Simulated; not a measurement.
{"formula": "SrMoO4", "space_group": "I4_1/a", "property": "the optical frequencies, with the atoms that move in each", "method": {"name": "lattice dynamics at Γ, starting from the crystal as relaxed in vdW-DF2", "program": "VASP 6.6.1", "run_in": "vdW-DF2", "as_run": ["VASP calculated the vibrations at Γ from displacements in vdW-DF2, for the relaxed crystal."], "in_general": "The harmonic frequencies at the zone centre of the primitive cell are calculated in the ground state's own method and magnetic order, for a metal or an insulator. They leave out the longitudinal shift, anharmonicity and the rest of the zone, so they can't show that a crystal is stable. Against 15 or more crystals' measurements, r²SCAN's and HSE06's highest frequency was typically 2 or 3% off, more if soft. Our DFT code gives the force constants, or VASP the forces on displaced atoms, from which our own scripts take them. The scripts impose the crystal's symmetry and the acoustic sum rule, and find the modes."}, "notes": ["VASP calculated the vibrations at Γ from displacements in vdW-DF2, for the relaxed crystal."], "values": {"lowest_optical_vibration_at_Γ_in_cm⁻¹": 101, "highest_vibration_at_Γ_without_the_longitudinal_shift_in_cm⁻¹": 835}, "structure": {"origin_choice": 2, "cell": {"a": 5.526, "c": 12.306}, "sites": [["Sr", "4a", 0, 0.25, 0.125], ["Mo", "4b", 0, 0.25, 0.625], ["O", "16f", 0.1342, 0.0117, 0.7057]], "relaxed_in": "vdW-DF2", "starting_structure": "a measured one from the Crystallography Open Database"}, "notes_on_the_results": {"notes": ["Optical vibrations at Γ in cm⁻¹, each with the element that has the largest share of its kinetic energy: 101 (59% Mo), 110 (×2, 61% Sr), 128 (×2, 67% O), 133 (×2, 38% Mo), 142 (63% Sr), 155 (79% Sr), 156 (×2, 45% O), 177 (100% O), 220 (×2, 87% O), 230 (100% O), 256 (85% O), 303 (×2, 83% O), 307 (100% O), 313 (99% O), 351 (94% O), 363 (×2, 91% O), 376 (100% O), 380 (97% O), 745 (82% O), 750 (×2, 79% O), 758 (×2, 78% O), 794 (79% O), 833 (100% O), 835 (100% O). In a polar crystal these are the transverse frequencies.", "Each element's frequency in cm⁻¹, if one of its atoms moved in every primitive cell, all in step, with the other atoms held, as a root mean square over sites and directions: Sr 126, Mo 375 and O 474. The root mean square of all the frequencies at Γ, with the three acoustic ones as zero, is 420 cm⁻¹."]}, "run_times": {"this_calculation": ["VASP, vdW-DF2 forces in one displaced cell for Γ phonons, 10 runs (12 atoms, 4×4×4 k-mesh): 2.8 to 4.3 min each on 16 vCPUs, summing to 37 min."]}}